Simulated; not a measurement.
{"formula": "Ca2ScSbO6", "space_group": "P2_1/c", "property": "Seebeck coefficient against doping and temperature", "of": {"carriers": "holes"}, "method": {"name": "Boltzmann equation at a constant relaxation time, on HSE06's bands with spin–orbit coupling, as our own script fitted them to its levels and r²SCAN's", "program": "The DFT code and BoltzTraP2 26.3.1"}, "notes": ["BoltzTraP2 interpolated the bands from 260 k-points that symmetry leaves distinct, and misses further points near the edges by about 2 meV.", "Each mass is that of one parabolic band with as many holes and the same conductivity or Seebeck coefficient.", "The values without an axis are for grains of all orientations side by side. In so low a symmetry the axes are the conductivity's principal ones, which are found anew at each doping and temperature.", "While one sign of carrier conducts, the coefficient depends on how the relaxation time changes with energy, and not on its length. The second set of values has scattering in proportion to the density of states, which in doped crystals missed measurements by more, nearly always falling short, and sometimes had the wrong sign.", "Doping only moves the Fermi level in the static crystal's bands, which is crude at 10²¹ per cm³. Phonon drag and polarons are left out, and whether the crystal can be so doped or so heated isn't calculated.", "The remaining notes are on the crystal's structure and ground state.", "The gap in r²SCAN is typically 20 to 30% too narrow, by our tests."], "caution": "Some of these results are doubtful; see the notes after them.", "structure": {"cell": {"a": 5.49, "b": 5.643, "c": 9.582, "beta": 124.96}, "sites": [["Ca", "4e", 0.2624, 0.05, 0.7497], ["Sc", "2a", 0, 0, 0], ["Sb", "2d", 0.5, 0, 0.5], ["O", "4e", 0.1615, 0.0329, 0.2574], ["O", "4e", 0.2583, 0.6974, 0.049], ["O", "4e", 0.3582, 0.211, 0.0519]], "relaxed_in": "r²SCAN", "starting_structure": "a calculated one from the Materials Project"}, "values": {"net_doping_per_cm3": [1e+18, 1e+19, 1e+20, 1e+21], "seebeck_coefficient_microvolt_per_K": {"300 K": [751, 553, 358, 177], "600 K": [844, 646, 448, 253], "900 K": [894, 696, 498, 301]}, "seebeck_coefficient_with_scattering_by_density_of_states_microvolt_per_K": {"300 K": [617, 419, 229, 82], "600 K": [759, 560, 364, 178], "900 K": [833, 635, 437, 245]}, "seebeck_coefficient_by_axis_microvolt_per_K": {"best conducting": {"300 K": [753, 555, 359, 174], "600 K": [837, 638, 440, 244], "900 K": [882, 684, 486, 289]}, "second": {"300 K": [755, 557, 362, 183], "600 K": [856, 658, 460, 266], "900 K": [907, 709, 511, 315]}, "third": {"300 K": [744, 546, 351, 176], "600 K": [842, 644, 446, 252], "900 K": [896, 697, 499, 303]}}, "conductivity_over_relaxation_time_1e18_per_ohm_m_s": {"300 K": [0.0075, 0.075, 0.73, 6.4], "600 K": [0.0043, 0.043, 0.43, 4.0], "900 K": [0.0032, 0.032, 0.32, 3.0]}, "conductivity_over_relaxation_time_by_axis_1e18_per_ohm_m_s": {"best conducting": {"300 K": [0.0095, 0.095, 0.94, 8.4], "600 K": [0.0054, 0.054, 0.54, 5.0], "900 K": [0.0038, 0.038, 0.38, 3.6]}, "second": {"300 K": [0.0065, 0.064, 0.63, 5.6], "600 K": [0.004, 0.04, 0.4, 3.7], "900 K": [0.0031, 0.031, 0.31, 3.0]}, "third": {"300 K": [0.0064, 0.064, 0.62, 5.2], "600 K": [0.0036, 0.036, 0.36, 3.3], "900 K": [0.0026, 0.026, 0.26, 2.5]}}, "fermi_level_below_the_valence_band_top_eV": {"300 K": [-0.15, -0.09, -0.03, 0.04], "600 K": [-0.39, -0.27, -0.15, -0.02], "900 K": [-0.64, -0.46, -0.28, -0.1]}, "conductivity_mass_in_electron_masses": {"300 K": [3.8, 3.8, 3.9, 4.4], "600 K": [6.5, 6.5, 6.6, 7.0], "900 K": [8.9, 8.9, 8.9, 9.3]}, "seebeck_mass_in_electron_masses": {"300 K": [7.3, 7.4, 7.5, 7.8], "600 K": [7.6, 7.6, 7.6, 7.5], "900 K": [7.4, 7.4, 7.4, 7.4]}, "highest_power_factor_over_relaxation_time_1e10_W_per_m_K2_s": {"300 K": 20, "600 K": 26, "900 K": 28}, "doping_at_that_power_factor_per_cm3": {"300 K": 1e+21, "600 K": 1e+21, "900 K": 1e+21}, "seebeck_coefficient_at_that_power_factor_microvolt_per_K": {"300 K": 177, "600 K": 253, "900 K": 301}, "gap_of_these_bands_eV": 5.78}, "ground_state": {"method": "r²SCAN", "program": "dft", "energy_above_hull_meV_per_atom": 0, "magnetic_order": "none"}, "notes_on_the_results": {"notes": ["The bands are r²SCAN's, corrected by a fit to HSE06's own levels at 38 k-points. Near the edges the fit misses a point that is left out of it by about 6 meV, on average.", "The bands have a gap of 5.78 eV, against a gap of 4.60 eV in r²SCAN with spin–orbit coupling.", "Within 0.3 eV of their top, the valence bands have maxima at the zone-boundary point k = (0.5, 0, 0) (one valley), at the zone-boundary point k = (0.5, 0, 0) (one valley, 0.04 eV lower), at the zone-boundary point k = (0, 0.5, 0.5) (one valley, 0.06 eV lower), at the zone-boundary point k = (0.5, 0, 0) (one valley, 0.07 eV lower) and further off at other points. Here k is in the reciprocal axes of the conventional cell. Near the valence band's top the fit misses one of HSE06's own levels by 25 meV, so a valley there may be only the fit's, and the holes' masses and coefficients may be well off. Valleys with a barrier of under 15 meV between them count as one.", "The highest power factor is sought among the dopings of 10¹⁷ to 10²¹ per cm³ that give the coefficient the carriers' own sign, and leave the Fermi level within 0.5 eV of the gap. At 300, 600 and 900 K it is still rising at one of those limits."], "on_the_method": {"known_error": "In our only tests with gaps over 1 eV in r²SCAN, on three oxides and TiCoSb, whose gaps reach 2.2 eV, it fell short of all 14 measured coefficients, typically by a third."}}, "run_times": {"this_property": ["r²SCAN+SOC single point with band energies, 7 runs (20 atoms, 36 k-points): from 18 s (bands at 8 k-points) to 55 s (bands at 74 k-points) on 16 vCPUs (AMD EPYC), summing to 4.4 min.", "Gaussian-process model of a hybrid's correction to the bands, 3 runs: 2 to 3 s each on 4 vCPUs (AMD EPYC), summing to 7 s.", "HSE06+SOC single point with band energies, 3 runs (20 atoms, 18 k-points, light settings): from 2.4 min (bands at 9 k-points) to 3.0 min (bands at 12 k-points) on 16 vCPUs (AMD EPYC), summing to 8.0 min.", "BoltzTraP2, band interpolation and Boltzmann transport (20 atoms, 19 bands, 260 irreducible k-points): 8 s on 4 vCPUs (AMD EPYC).", "BoltzTraP2, band interpolation and search for valleys (20 atoms, 19 bands, 260 irreducible k-points): 3 s on 4 vCPUs (AMD EPYC).", "Together these used 3.3 vCPU-hours."]}}